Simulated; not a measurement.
{"formula": "YPt2B", "space_group": "P6_222", "property": "barrier to an atom's migration", "of": {"atom": "Pt", "mechanism": "interstitial", "path": "the easiest"}, "method": {"name": "r²SCAN in a supercell, on paths from nudged elastic bands in the learned potential PET-OMat", "program": "The DFT code, with UPET 0.3.1 and ASE 3.30 for the paths", "known_error": ""}, "notes": ["The barrier is the least energy, above the lowest form of one isolated interstitial, at which the hops that were found join into an endless path. The energy to make the interstitial, its binding to other defects, and zero-point motion are left out.", "The potential's own figures and the hops' lengths come from structures that the learned potential PET-OMat relaxed and DFT didn't. The potential was trained on PBE.", "The limiting hop is that of DFT's path, and needn't be the one that sets the potential's own barrier.", "Within one search, any second potential only recalculates the energies, with no atom moved, and its figures aren't given here.", "The search follows a limited number of forms and hops, and can miss a lower path.", "Fixed settings of the search for hops, unless a run says otherwise: BFGS relaxes the defect's forms to 0.015 eV/Å or for 150 steps, whichever comes first. Each hop is first relaxed halfway along, in up to 5 of the roomiest ways past the atoms in between. Only hops that may bear on a barrier, and a few more, get a band, by one of those ways. Another way gets one only if its middle lies below that band's top, so a lower way can be missed. A band starts with 5 to 9 images between its ends, and has springs of 1 eV/Å² and the improved tangent. FIRE moves it to 0.3 eV/Å or for 25 steps, and then, with its top image climbing and looser limits for the others, to 0.04 eV/Å or for 80 steps. A band that passes a resting place is split there. A top image that hasn't settled is then moved on its own, by BFGS. A hop is given up if its ends relax to other places, if over 0.12 eV/Å is left on its top image, or if an atom jumps over 2.2 Å between images. In a larger cell BFGS relaxes each form and saddle to 0.01 eV/Å or for 110 steps, with a saddle kept from moving along its unstable mode, or along its band if none is found. It counts as lost there if its fastest atom's distance to one of its 4 nearest neighbours changes by over 0.3 Å. Any band still running 120 minutes into the search is stopped, and so is any relaxation at 180 minutes.", "Fixed settings of the denser bands in PET-OMat: up to 12 hops that still have no saddle, and may decide the easiest path or the barrier that was asked for, get such bands from two starts, and keep the lower. Those have 7 to 35 images between their ends, whatever number the run has set, and springs of 5 eV/Å². FIRE moves them whole for up to 250 steps, and only then do their top images climb, by BFGS. They are given up 220 minutes into the search, and in this potential the search's other two limits on time are 180 minutes longer than usual.", "Fixed settings of DFT's correction of a hop: it takes up to 10 quasi-Newton steps, which start from the potential's force constants and move no atom over 0.2 Å. They end once the next is predicted to change the energy by under 0.02 eV, or 0.06 after the last that is allowed, and that change is added. A saddle whose first forces reach 0.15 eV/Å (rms) is also tested by a step off it, if any step is left.", "The values leave out spin–orbit coupling."], "caution": "Some of these results are doubtful; see the notes after them.", "values": {"barrier_eV": 0.37, "path_crosses_the_crystal": "in all three directions", "hops_calculated_in_DFT": [{"between": "form B and form B", "atoms_move_by_Å": [1.08, 1.08, 0.84], "saddle_above_the_lowest_form_eV": 0.21}, {"between": "form A and form B", "atoms_move_by_Å": [1.45, 1.1], "saddle_above_the_lowest_form_eV": 0.37}], "energy_above_the_lowest_form_eV": {"form A": 0.0, "form B": 0.17}, "neighbours_of_the_atom_that_moves_farthest": {"at_the_limiting_saddle": "1 B at 2.14 Å and 4 Pt at 2.50 to 2.73 Å", "nearest_other_atom_there": "Y at 2.79 Å", "nearest_B_there_had_they_not_moved": "2.15 Å", "nearest_B_when_it_is_on_its_lattice_site": "2 at 2.08 Å"}, "by_the_learned_potential_alone": {"barrier_without_size_correction_eV": 0.38, "energies_along_the_limiting_hop_without_size_correction_eV": [0.0, 0.04, 0.13, 0.23, 0.32, 0.32, 0.29], "limiting_hop_bows_by_Å": 0.0}}, "structure": {"cell": {"a": 5.322, "c": 7.963}, "sites": [["Y", "3c", 0.5, 0, 0], ["Pt", "6i", 0.1525, 0.305, 0], ["B", "3d", 0.5, 0, 0.5]], "relaxed_in": "r²SCAN", "starting_structure": "a calculated one from the Materials Project"}, "ground_state": {"method": "r²SCAN", "program": "dft", "energy_above_hull_meV_per_atom": 0, "magnetic_order": "none"}, "notes_on_the_results": {"notes": ["The supercell has 72 atoms and repeats every 9.2 Å, with the crystal's lattice held. The interstitial is neutral, since the crystal is a metal. PET-MAD was tried first, but didn't reach the saddle of a hop that might decide the barrier.", "As the potential relaxes it in this supercell, without DFT, the interstitial can rest in several forms. Form A is at (0.64, 0.32, 0.17), with 1 B at 2.08 Å, 2 Y at 2.57 Å and 4 Pt at 2.59 to 2.71 Å. Form B, which is 0.29 eV higher, is a pair of Pt atoms 2.52 Å apart, in place of one on a site of Pt.", "The barrier isn't corrected for the strain between the defect and its periodic copies, which is often worth 0.1 eV. The potential's correction, from a cell of 288 atoms (18.4 Å), wasn't applied, since its energies shift there against each other by up to 0.16 eV, which is more than strain would explain, so the cell's size may matter more than usual. With the larger cell's energies, the potential's own barrier would go from 0.38 to 0.22 eV. No elastic band was run there, and its forms and saddles were only relaxed again, so one of them may have turned into another.", "On the potential's interstitial and saddle, r²SCAN found forces of 0.12 eV/Å (rms). Relaxing them in r²SCAN moved atoms by up to 0.27 Å. That took 1 step for the interstitial and 3 steps for the saddle.", "Of 5 candidate hops, the potential has a finished band for 4. With no correction for the cell's size, it has the limiting hop's top at 0.32 eV. The lowest hop that this calculation left to the potential is one from form B to form B, in which 3 atoms move together, by 1.08, 1.08 and 0.82 Å, with its top at 0.50 eV. Those with no finished band include one from form B to form B, in which 2 atoms move, by 1.78 and 1.78 Å, whose roughly relaxed middle lies at 0.87 eV.", "Joining hops into one network in all three directions takes 0.37 eV, by a calculation that rests partly on structures which only the potential relaxed."]}, "run_times": {"this_property": ["The learned potential PET-MAD, relaxations and nudged elastic bands for an interstitial's hops, then single points of the smaller cell in PET-OMat (73 atoms, at least 7 paths, minima and saddles relaxed again with 289 atoms): 18 min on 16 vCPUs (AMD EPYC).", "The learned potential PET-OMat, relaxations and nudged elastic bands for an interstitial's hops, then single points of the smaller cell in PET-MAD (73 atoms, at least 4 paths, minima and saddles relaxed again with 289 atoms): 3.8 min on 16 vCPUs (AMD EPYC).", "The learned potential PET-OMat, finite-difference Hessian to precondition DFT's steps, 4 runs (73 atoms): 39 to 44 s each on 4 vCPUs (AMD EPYC), summing to 2.7 min.", "r²SCAN single point, 11 runs (73 atoms, 75 k-points): 4.1 to 9.1 min each on 16 vCPUs, summing to 62 min.", "Together these used 23 vCPU-hours."]}}